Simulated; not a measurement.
{"formula": "YSc2Mg8", "space_group": "C2/m", "property": "plasma frequency and Fermi velocity", "method": {"name": "r²SCAN", "program": "The DFT code and BoltzTraP2 26.3.1", "known_error": "In our tests on 28 metals, its plasma frequencies missed the measured ones by 13% in the median and were mostly too high, most of all in the magnets Fe and FeSn, at 1.7 and 2.6 times the measured."}, "notes": ["BoltzTraP2 interpolated the bands from 1664 irreducible k-points. The sums over the Fermi surface are at 300 K, without spin–orbit coupling. The plasma frequency is Drude's, unscreened. All electrons are taken to have one mean free path λ, which isn't calculated. Correlations that make electrons heavier are left out."], "caution": "The crystal's structure or ground state is in some doubt; see the notes after the results.", "values": {"plasma_frequency_eV": 3.18, "rms_fermi_velocity_1e5_m_per_s": 3.77, "resistivity_times_mean_free_path_1e-16_ohm_m2": 20.2, "lowest_plasma_frequency_eV": 2.9, "highest_plasma_frequency_eV": 3.58, "resistivity_times_mean_free_path_along_best_axis_1e-16_ohm_m2": 17.1, "resistivity_times_mean_free_path_along_worst_axis_1e-16_ohm_m2": 22.3}, "structure": {"cell": {"a": 14.943, "b": 5.122, "c": 7.829, "beta": 119.15}, "sites": [["Y", "2a", 0, 0, 0], ["Sc", "4i", 0.2722, 0, 0.3758], ["Mg", "4i", 0.0928, 0, 0.4696], ["Mg", "4i", 0.1874, 0, 0.9086], ["Mg", "4i", 0.3596, 0, 0.8183], ["Mg", "4i", 0.4604, 0, 0.2733]], "relaxed_in": "r²SCAN", "starting_structure": "a calculated one from the Alexandria database"}, "ground_state": {"method": "r²SCAN", "program": "dft", "energy_above_hull_meV_per_atom": 49, "magnetic_order": "none", "kind_of_order_is_decided_in_this_method": false}, "notes_on_the_results": {"notes": ["The plasma frequency is 3.58 eV at 4° from a, 3.01 at 4° from the normal to the ab plane and 2.90 along b, with a root mean square of 3.18. On their own k-mesh, these sums have 0.65 states per eV and atom at the Fermi level.", "The resistivity times λ is 17.1 × 10⁻¹⁶ Ω m² at 9° from a and 22.3 across that direction, with a harmonic mean of 20.2.", "The remaining notes are on the crystal's structure and ground state.", "The magnetic order is undecided, since the lowest states are too close to rank with confidence."]}, "run_times": {"this_property": ["r²SCAN single point with band energies, 7 runs (11 atoms, 200 k-points): from 12 s (bands at 85 k-points) to 70 s (bands at 1,664 k-points) on 16 vCPUs (AMD EPYC), summing to 2.6 min.", "BoltzTraP2, band interpolation and Boltzmann transport, 4 runs (11 atoms, 7 bands): from 3 s (85 irreducible k-points) to 10 s (1,664 irreducible k-points) on 4 vCPUs (AMD EPYC), summing to 19 s.", "Together these used 43 vCPU-minutes."]}}